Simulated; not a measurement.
{"formula": "La3Rh2IrSn3", "space_group": "P-62m", "property": "plasma frequency and Fermi velocity", "method": {"name": "r²SCAN", "program": "The DFT code and BoltzTraP2 26.3.1", "known_error": "In our tests on 28 metals, its plasma frequencies missed the measured ones by 13% in the median and were mostly too high, most of all in the magnets Fe and FeSn, at 1.7 and 2.6 times the measured."}, "notes": ["BoltzTraP2 interpolated the bands from 576 irreducible k-points. The sums over the Fermi surface are at 300 K, without spin–orbit coupling. The plasma frequency is Drude's, unscreened. All electrons are taken to have one mean free path λ, which isn't calculated. Correlations that make electrons heavier are left out."], "structure": {"cell": {"a": 7.523, "c": 4.237}, "sites": [["La", "3f", 0.4153, 0, 0], ["Rh", "2d", "1/3", "2/3", 0.5], ["Ir", "1a", 0, 0, 0], ["Sn", "3g", 0.7546, 0, 0.5]], "relaxed_in": "r²SCAN", "starting_structure": "a calculated one from the Open Quantum Materials Database"}, "values": {"plasma_frequency_eV": 2.7, "rms_fermi_velocity_1e5_m_per_s": 2.82, "resistivity_times_mean_free_path_1e-16_ohm_m2": 21.9, "lowest_plasma_frequency_eV": 2.69, "highest_plasma_frequency_eV": 2.73, "resistivity_times_mean_free_path_along_best_axis_1e-16_ohm_m2": 21.0, "resistivity_times_mean_free_path_along_worst_axis_1e-16_ohm_m2": 22.4}, "ground_state": {"method": "r²SCAN", "program": "dft", "energy_above_hull_meV_per_atom": 2, "magnetic_order": "none"}, "notes_on_the_results": {"notes": ["The plasma frequency is 2.69 eV in the ab plane and 2.73 along c, with a root mean square of 2.70. On their own k-mesh, these sums have 0.81 states per eV and atom at the Fermi level.", "The resistivity times λ is 22.4 × 10⁻¹⁶ Ω m² in the ab plane and 21.0 along c, with a harmonic mean of 21.9."]}, "run_times": {"this_property": ["r²SCAN single point with band energies (9 atoms, 243 k-points, bands at 42 k-points): 33 s on 4 vCPUs (AMD EPYC).", "r²SCAN single point with band energies, 6 runs (9 atoms, 243 k-points): from 14 s (bands at 108 k-points) to 43 s (bands at 576 k-points) on 16 vCPUs (AMD EPYC), summing to 2.8 min.", "BoltzTraP2, band interpolation and Boltzmann transport, 4 runs (9 atoms, 5 bands): from 5 s (42 irreducible k-points) to 11 s (576 irreducible k-points) on 4 vCPUs (AMD EPYC), summing to 29 s.", "Together these used 49 vCPU-minutes."]}}